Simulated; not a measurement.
{"formula": "ZrTiN", "space_group": "C2/m", "property": "optical response and colour of a metal", "method": {"name": "r²SCAN", "program": "dft", "known_error": "In our tests on 21 metals, its reflectance near 633 nm missed the measured one by 4 percentage points in the median, but by 19 to 28 in copper, TiN and AuAl₂, and in an earlier test by 38 in VN."}, "notes": ["The spectrum is that of independent particles, without local fields or spin–orbit coupling. The free electrons' damping isn't calculated, but taken as 0.1 eV. The transitions between bands are smeared by 0.1 eV, and their lifetimes, which would smooth peaks and dips, are left out.", "A reflectance is a flat surface's at normal incidence, and the colour is that of its mirror reflection in daylight. They and ε are means over polarisations. The film is free-standing and has that mean ε, and the sunlight is AM1.5G. The sphere is far smaller than the wavelength, and a value for a range is a mean over photon energy.", "These are the figures of the magnetic order that is given, and can change much with that order. The plasma energy and colour can be far off if the moments are false.", "The lowest plasmon is taken as the first energy at which ε₁ rises through zero with an ε₂ under 2, or under 5 if that zero is sharp. The strongest peak of energy loss can lie far higher. Over 8 eV ε₁ often grazes zero, so the plasmon can be many eV wide, and another zero could have counted. Its energy hasn't been tested against measurement."], "caution": "The crystal's structure or ground state is in some doubt; see the notes after the results.", "values": {"unscreened_plasma_energy_of_free_electrons_eV": 2.99, "least_unscreened_plasma_energy_over_polarisations_eV": 2.39, "polarisation_of_plasmon_and_onset": "in the direction in which the crystal conducts best", "lowest_plasmon_eV": 15.26, "interband_onset_eV": null, "reflectance_percent": {"450 nm": 44, "550 nm": 48, "633 nm": 49, "650 nm": 49}, "permittivity_at_633_nm": {"ε1": 3.0, "ε2": 18}, "interband_ε2": {"0.5 eV": 42, "0.75 eV": 31, "1 eV": 27, "1.25 eV": 22, "1.5 eV": 20, "2 eV": 17, "3 eV": 12, "5 eV": 10}, "colour_CIELAB": {"L*": 75, "a*": 0, "b*": 4, "C*": 4}, "sunlight_absorbed_by_an_opaque_piece_percent": 49, "daylight_through_a_10_nm_film_percent": 28, "width_of_hyperbolic_range_eV": 0.0, "absorption_of_a_small_sphere_in_water_um2_per_um3": {"400 to 700 nm": 16, "700 to 1350 nm": 5.8}, "mean_interband_ε2_from_800_to_2500_nm": 27}, "structure": {"cell": {"a": 11.296, "b": 3.152, "c": 5.405, "beta": 116.18}, "sites": [["Zr", "4i", 0.1202, 0, 0.303], ["Ti", "4i", 0.3601, 0, 0.1863], ["N", "4i", 0.2486, 0, 0.762]], "relaxed_in": "r²SCAN", "starting_structure": "a calculated one from the Alexandria database"}, "ground_state": {"method": "r²SCAN", "program": "dft", "energy_above_hull_meV_per_atom": 61, "magnetic_order": "ferromagnetic", "kind_of_order_is_decided_in_this_method": false}, "notes_on_the_results": {"notes": ["The free electrons' plasma energy is 2.99 eV (3.4 along b, 3.1 nearly perpendicular to the bc plane and 2.4 at 4° from c). The plasmon is given for light polarised in the direction in which the crystal conducts best. That polarisation's ε₁ first rises through zero at 0.84 eV, but with an ε₂ of 23 that is too damped to count as a plasmon. The lowest zero that is sharp, or has little loss, is the plasmon at 15.26 eV.", "For light polarised in the direction in which the crystal conducts best, the ε₂ of the transitions between bands is already over 1 at 0.3 eV, the lowest energy that is looked at, so no onset is given. A clear window, in which it stays under 1 just above the plasmon, is looked for only where the plasmon lies under 5 eV.", "At 633 nm, depending on the polarisation, the reflectance runs from 45 to 51%, a contrast of 6 points.", "The absorption of a small sphere of it in water has no strong, clear peak between 0.5 and 5 eV, but rises to 45 μm² per μm³ by 5 eV. The sphere's plasmon needs ε₁ near −3.5 and a small ε₂.", "From 0.37 eV to 1.41 eV, ε₁ is negative for one polarisation and positive for another, and that is the widest of several such stretches. But to count as hyperbolic it has to be larger in size than ε₂ in both, and no such range is 0.05 eV wide. Within that stretch it comes nearest at 0.68 eV, where ε is −10 + 26i along b and 13 + 32i at 3° from c.", "The remaining notes are on the crystal's structure and ground state.", "The magnetic order is undecided, since the lowest states are too close to rank with confidence. DFT often gives a metal weak moments that the real one lacks, so this one's may not be real."]}, "run_times": {"this_property": ["r²SCAN single point with independent-particle optics (6 atoms, 1,125 k-points, 48 empty bands, k·p interpolation between the k-points, spin-polarised): 10 min on 16 vCPUs (AMD EPYC)."]}}